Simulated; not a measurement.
{"formula": "Sc3Mg3PdPt2", "space_group": "P-62m", "property": "electron–phonon coupling and superconductivity", "method": {"name": "An attempt at harmonic phonons and their coupling to the electrons by linear response in r²SCAN, without spin–orbit coupling, and then at the isotropic Eliashberg equations, with an assumed μ* of 0.13, the conventional value (arXiv:cond-mat/9604124), which we take at the phonons' root mean square energy", "program": "dft"}, "notes": ["The DFT code relaxed the crystal again in r²SCAN, where its volume is the same. Linear response gave its harmonic phonons and their coupling to the electrons, on a mesh that stands for a supercell 11 Å wide. The electrons' smearing of 0.4 eV, with which the phonons were calculated, can hide a weak charge-density wave. For the sums over the Fermi surface, the phonons and their coupling were interpolated onto a much denser mesh."], "caution": "Some of these results are doubtful; see the notes after them.", "structure": {"cell": {"a": 7.185, "c": 3.806}, "sites": [["Sc", "3f", 0.4131, 0, 0], ["Mg", "3g", 0.747, 0, 0.5], ["Pd", "1a", 0, 0, 0], ["Pt", "2d", "1/3", "2/3", 0.5]], "relaxed_in": "r²SCAN", "starting_structure": "a calculated one from the Open Quantum Materials Database"}, "values": {"electron_phonon_coupling_lambda": null, "superconducting_temperature_K": null}, "ground_state": {"method": "r²SCAN", "program": "dft", "energy_above_hull_meV_per_atom": 14, "magnetic_order": "none"}, "notes_on_the_results": {"notes": ["No value is given. Its Fermi surface has features that are too fine for the mesh. There were 2 runs, in which the phonons' mesh, the k-points and the Fermi surface's mesh stood for supercells of the following widths. At 11, 34 and 92 Å, the Fermi surface wasn't well resolved, and λ was 1.00. At 11, 34 and 137 Å, the same happened. No larger mesh was tried, by our limits on a calculation's memory and time.", "The run's numbers follow all the same. They may be far off.", "Coupling: λ = 1.00, with 0.98 states per eV per atom at r²SCAN's Fermi level. The density of states is averaged over much less than 0.1 eV, and a mean over that range differs from it. The phonons that couple have a logarithmic mean of 10.3 meV and a root mean square of 14.7 meV, so λ⟨ω²⟩ = 215 meV². That product goes inversely as the mass of the atoms that move, so it weighs light atoms most, and compares the strength of scattering only between crystals of like masses. The highest phonon is 40.8 meV.", "Phonons under 11.8 meV give half of λ. By wavevector, the 33% of the zone that couples most strongly gives half. The three lowest of the 27 branches give 30%. By the atoms that move, Sc gives 0.39, Mg gives 0.10, Pd gives 0.15 and Pt gives 0.35.", "Transition: the isotropic Eliashberg equations give 6.9 K with an assumed repulsion of μ* = 0.13 at the phonons' root mean square energy, 8.4 K with 0.10 and 5.5 K with 0.16. McMillan's formula gives 7.1 K, and Allen and Dynes's 7.6 K.", "The anisotropic equations, which let the gap vary over the Fermi surface as it can in a clean crystal, and follow the density of states away from the Fermi level, give 7.3 K. At a quarter of that temperature, the middle 90% of the states at the Fermi level have gaps of 1.11 to 1.37 meV, a spread of 22% of their mean.", "The coupling makes the electrons 1 + λ = 2.00 times as heavy, and with that their heat capacity over the temperature is γ = 41.57 mJ/(mol K²) per formula unit. The bands alone give a plasma energy of E = 3.2 eV and a Fermi speed of v = 0.27 × 10⁶ m/s, in the mean over directions. Without defects, the London penetration depth is then ħc√(1 + λ)/E = 87 nm. Mitrović's fit gives a superconducting gap of Δ = 1.14 meV for the isotropic transition, and so a coherence length of ħv/(πΔ(1 + λ)) = 25.3 nm.", "With an eighth of the points on the mesh for the Fermi surface, λ comes out 1% higher, and the transition 0.2 K higher. The density of states on the mesh for the Fermi surface is 18% above the converged one, so λ is probably about as much too high. The figure that is given for the states at the Fermi level is the converged one, and not the mesh's. These numbers are from the run at 11, 34 and 137 Å. At q = (0, 0, 0.5) and q = (0.5, 0, 0.5) in the reciprocal axes of the cell that is given, where a distortion would double the primitive cell, the phonons are merely interpolated, so an instability there could be missed. Plainly interpolated, some phonons would be imaginary, and only their correction on a finer mesh of k-points makes them real, so λ is rougher than usual.", "The Fermi level lies on a narrow peak, where the density of states is 26% above its mean over about 0.2 eV either way. The smeared phonons don't feel that peak, and scattering would wash it out, so λ may be too high. Spin fluctuations are left out, and if they are strong here they would lower the transition, or remove it. Spin–orbit coupling is left out, which may matter with Pt."], "on_the_method": {"known_error": "In our tests on 39 superconductors it gave 0.3 to 5.5 times the measured transition temperature, and typically 1.3 times, on 20 its λ was typically 1.5 times the value inferred from experiment, and a few metals that hardly superconduct, or don't, got transitions of up to 12 K. Those runs had passed the checks that this one failed."}}, "run_times": {"this_property": ["r²SCAN single point, 2 runs (9 atoms): 7 s (96 k-points) and 27 s (637 k-points) on 4 vCPUs (Intel Xeon).", "r²SCAN relaxation (9 atoms, 270 k-points, 5 steps): 51 s on 4 vCPUs (Intel Xeon).", "r²SCAN DFPT electron–phonon coupling with its ground state, Boltzmann resistivity and Eliashberg equations, 2 runs (9 atoms, 324 k-points, 12-point q-mesh): 8.3 min (6,144-point fine k- and q-mesh) and 12 min (20,736-point fine k- and q-mesh) on 60 vCPUs (Intel Xeon).", "Together these used 20 vCPU-hours."]}}